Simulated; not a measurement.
{"formula": "La4CoAu", "space_group": "C2/c", "property": "magnetic ground state among collinear orders", "method": {"name": "r²SCAN", "program": "dft", "known_error": "On metals of V to Ni other than oxides and halides in our tests, it told rightly whether a magnet has a net moment or is an antiferromagnet in 82 of 96, made strong magnets' net moments 14% too large on average, and gave moments to 13 of 22 that have no magnetic order. Its competing phases and elements may have used any of our builds. Put on one zero, their energies agreed within 0.13 meV per atom in nine of ten, but about one magnetic run in fifty ended in another state."}, "notes": ["The values leave out spin–orbit coupling.", "r²SCAN puts the magnetic metals Cr, Fe and Co too low in energy beside many of their compounds, so one that has been made can seem unstable, most of all where that element is among its competing phases."], "caution": "Some of these results are doubtful; see the notes after them.", "values": {"magnetic_order": "none", "kind_of_order_is_decided_in_this_method": false, "net_moment_μB_per_formula_unit": 0.0}, "structure": {"cell": {"a": 9.2, "b": 14.31, "c": 7.114, "beta": 127.24}, "sites": [["La", "8f", 0.1631, 0.2213, 0.1751], ["La", "8f", 0.2353, 0.0266, 0.7552], ["Co", "4e", 0, 0.0997, 0.25], ["Au", "4e", 0, 0.625, 0.25]], "relaxed_in": "r²SCAN", "starting_structure": "a calculated one from the Alexandria database"}, "ground_state": {"method": "r²SCAN", "program": "dft", "energy_above_hull_meV_per_atom": 75}, "notes_on_the_results": {"notes": ["A second start reached a lower form with another magnetic state, so the kind of order isn't decided.", "Started from a learned potential's guess instead, DFT relaxes the crystal into another form, with space group C2/c and 29.35 Å³ per atom, which is 16 meV per atom lower, and which the energy above the hull doesn't count. That form is ferromagnetic, with moments of up to 0.75 μB within atomic spheres.", "No lower state came from starting with parallel or opposed spins. The first, coarse run had moments, which died in the relaxation."]}}